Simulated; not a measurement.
{"formula": "ZnAl2S4", "space_group": "Fd-3m", "property": "dielectric response", "method": {"name": "r²SCAN perturbation theory, at 0 K", "program": "dft", "known_error": "In our tests against measurements, in r²SCAN, electronic permittivities of main-group and closed-shell compounds were typically 4% too high (65 crystals), and static ones under 20 were 4% off (85, mostly measured at room temperature)."}, "notes": ["The indices and the reflectance, at normal incidence, hold well below the gap and above the vibrations, and the polarisability is by Clausius and Mossotti's relation.", "Tensors have x along a and y in the plane of a and b, and a Born tensor is that of the atom at its site's listed position, with a row for each direction of the field.", "The listed frequencies are harmonic, at Γ and transverse, with each degenerate set given once. Stability away from Γ wasn't calculated.", "The remaining notes are on the crystal's structure and ground state.", "The gap in r²SCAN is typically 20 to 30% too narrow, by our tests."], "structure": {"origin_choice": 2, "cell": {"a": 10.016}, "sites": [["Zn", "8a", 0.125, 0.125, 0.125], ["Al", "16d", 0.5, 0.5, 0.5], ["S", "32e", 0.2593, 0.2593, 0.2593]], "relaxed_in": "r²SCAN", "starting_structure": "a measured one from the Crystallography Open Database"}, "values": {"static_permittivity": 10.6, "electronic_permittivity": 5.81, "ionic_permittivity": 4.75, "refractive_index": 2.41, "principal_refractive_indices": [2.41, 2.41, 2.41], "birefringence": 0.0, "reflectance_below_the_gap": 0.171, "electronic_polarisability_Å3_per_formula_unit": 18.5, "static_permittivity_tensor": [[10.6, 0, 0], [0, 10.6, 0], [0, 0, 10.6]], "electronic_permittivity_tensor": [[5.81, 0, 0], [0, 5.81, 0], [0, 0, 5.81]], "born_charges_e": [{"site": "Zn", "mean": 2.22}, {"site": "Al", "mean": 3.05, "tensor": [[3.05, 0.3, 0.3], [0.3, 3.05, 0.3], [0.3, 0.3, 3.05]]}, {"site": "S", "mean": -2.08, "tensor": [[-2.08, -0.22, -0.22], [-0.22, -2.08, -0.22], [-0.22, -0.22, -2.08]]}], "infrared_active_frequencies_cm-1": [126, 296, 338, 431], "permittivity_that_each_adds": [0.38, 0.79, 3.07, 0.51], "other_optical_frequencies_cm-1": [132, 145, 204, 207, 223, 280, 307, 338, 350, 380, 410, 442], "highest_polar_longitudinal_frequency_cm-1": 478}, "ground_state": {"method": "r²SCAN", "program": "dft", "energy_above_hull_meV_per_atom": 0, "magnetic_order": "none"}, "notes_on_the_results": {"notes": ["Of the 4.75 that the ions add to the mean permittivity, 3.07 comes from the vibration at 338 cm⁻¹ (kinetic energy 65% Al and 35% S), 0.79 from that at 296 cm⁻¹ (58% S, 23% Zn and 20% Al) and 0.51 from that at 431 cm⁻¹ (75% Al and 25% S). The lowest vibration that adds 0.1 or more is at 126 cm⁻¹ (51% Zn, 30% S and 19% Al), and adds 0.38. The polar vibrations' mean frequency, weighted by what each adds and taken over inverse squares, is 276 cm⁻¹.", "The lowest optical vibration's kinetic energy is 51% Zn, 30% S and 19% Al, and the highest one's 68% Al and 32% S.", "The structure's symmetry forbids piezoelectricity."]}, "run_times": {"this_property": ["r²SCAN DFPT Γ-point phonons, permittivity and Born charges with their ground state (14 atoms, 4×4×4 k-mesh, 4×4×4 k-mesh for the field's response in a reduced basis): 2.1 min on 16 vCPUs (Intel Xeon)."]}}